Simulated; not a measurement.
{"series": "Monolayers with NH₂ on the site of an anion", "what_changes": "the host", "about": "These values are gathered from the members' own records, and the series may have further members that aren't given here. A pair of members is compared in the methods that have both. The methods disagree on it if two put it in opposite orders, each by more than any stated margin, and it's otherwise too close to tell if one is within that margin. Signs are counted likewise. A percentage is null where the mean size is within the margin. Agreement between methods doesn't show that they're right.", "quantities": [{"quantity": "the neutral defect's formation energy, with every element from its own phase, in eV", "methods_and_checks": ["Plane-wave DFT, of single defects or pairs in free-standing monolayers, in cells of 72 to 252 sites at Γ, with no spin–orbit coupling. Each charge's lowest shape and spin was searched for, and charged cells are corrected to a lone defect. HSE06, r²SCAN+rVV10 and rev-vdW-DF2 are relaxed on their own lattices. The screened hybrid, whose exact exchange follows the sheet's screening, is a single point on HSE06's structure. X_Y is X on a site of Y, v a vacancy, ad an adatom and i an interstitial. The levels missed their lab check, by about 15% of the gap against 12 that were measured on substrates, and ordered those no better than chance. HSE06's type of doping was right in 24 of 26 cases. No formation energy was checked against a measurement."], "members": [{"member": "NH₂_S in MoS₂", "HSE06": 1.45, "r²SCAN+rVV10": 1.27, "rev-vdW-DF2": 1.47}, {"member": "NH₂_S in WS₂", "HSE06": 1.76, "r²SCAN+rVV10": 1.57, "rev-vdW-DF2": 1.71}, {"member": "NH₂_Se in WSe₂", "HSE06": 1.45, "r²SCAN+rVV10": 1.11, "rev-vdW-DF2": 1.12}, {"member": "NH₂_Se in MoSe₂", "HSE06": 1.34, "r²SCAN+rVV10": 1.11, "rev-vdW-DF2": 1.26}, {"member": "NH₂_Te in MoTe₂", "HSE06": 0.7, "r²SCAN+rVV10": 0.41, "rev-vdW-DF2": 0.49}, {"member": "NH₂_Se in InSe", "HSE06": 1.36, "r²SCAN+rVV10": 1.15, "rev-vdW-DF2": 1.05}, {"member": "NH₂_S in HfS₂", "note": "A carrier spreads over the cell, so this value depends on the cell's size. In r²SCAN+rVV10 it moves by +0.10 eV from Γ to the zone's boundary.", "HSE06": 1.1, "r²SCAN+rVV10": 0.83, "rev-vdW-DF2": 0.72}, {"member": "NH₂_Se in PtSe₂", "HSE06": 0.87, "r²SCAN+rVV10": 0.69, "rev-vdW-DF2": 0.76}, {"member": "NH₂_S in SnS₂", "note": "The defect overlaps its images, so this value depends on the cell's size. In r²SCAN+rVV10 it moves by +0.20 eV from Γ to the zone's boundary. In r²SCAN+rVV10 and rev-vdW-DF2 a carrier spreads over the cell, unlike in HSE06.", "HSE06": 0.64, "r²SCAN+rVV10": 0.42, "rev-vdW-DF2": 0.25}, {"member": "NH₂_Se in SnSe₂", "note": "A carrier spreads over the cell, so this value depends on the cell's size. In r²SCAN+rVV10 it moves by +0.21 eV from Γ to the zone's boundary.", "HSE06": 0.2, "r²SCAN+rVV10": -0.06, "rev-vdW-DF2": -0.22}], "agreement": {"margin": 0.1, "all methods": {"on_each_member's_sign": {"agree": 9, "disagree": 1}, "on_each_pair's_order": {"agree": 38, "disagree": 1, "too_close_to_tell": 6}}, "r²SCAN+rVV10 against HSE06": {"on_each_member's_sign": {"agree": 9, "disagree": 0, "too_close_to_tell": 1}, "on_each_pair's_order": {"agree": 39, "disagree": 0, "too_close_to_tell": 6}, "mean_difference": -0.237, "mean_absolute_difference_as_percent_of_the_mean_size": 21.8, "mean_absolute_difference_in_changes_between_members_as_percent_of_their_mean_size": 11.0}, "rev-vdW-DF2 against HSE06": {"on_each_member's_sign": {"agree": 9, "disagree": 1}, "on_each_pair's_order": {"agree": 38, "disagree": 1, "too_close_to_tell": 6}, "mean_difference": -0.226, "mean_absolute_difference_as_percent_of_the_mean_size": 21.2, "mean_absolute_difference_in_changes_between_members_as_percent_of_their_mean_size": 34.2}}}, {"quantity": "the (+1/0) level, in eV above the middle of each method's own gap", "methods_and_checks": ["Plane-wave DFT, of single defects or pairs in free-standing monolayers, in cells of 72 to 252 sites at Γ, with no spin–orbit coupling. Each charge's lowest shape and spin was searched for, and charged cells are corrected to a lone defect. HSE06, r²SCAN+rVV10 and rev-vdW-DF2 are relaxed on their own lattices. The screened hybrid, whose exact exchange follows the sheet's screening, is a single point on HSE06's structure. X_Y is X on a site of Y, v a vacancy, ad an adatom and i an interstitial. The levels missed their lab check, by about 15% of the gap against 12 that were measured on substrates, and ordered those no better than chance. HSE06's type of doping was right in 24 of 26 cases. No formation energy was checked against a measurement."], "members": [{"member": "NH₂_S in MoS₂", "note": "HSE06's gap is 2.22 eV. In HSE06 at the charge +1 the group has parted, so this level includes breaking its bond.", "HSE06": -0.26, "screened hybrid": -0.24, "r²SCAN+rVV10": -0.26, "rev-vdW-DF2": -0.17}, {"member": "NH₂_S in WS₂", "note": "HSE06's gap is 2.36 eV. In HSE06 at the charge +1 the group has parted, so this level includes breaking its bond.", "HSE06": -0.09, "screened hybrid": -0.02, "r²SCAN+rVV10": 0.01, "rev-vdW-DF2": 0.06}, {"member": "NH₂_Se in WSe₂", "note": "HSE06's gap is 2.08 eV.", "HSE06": 0.17, "screened hybrid": 0.2, "r²SCAN+rVV10": 0.2, "rev-vdW-DF2": 0.19}, {"member": "NH₂_Se in MoSe₂", "note": "HSE06's gap is 1.98 eV. In HSE06 at the charge +1 the group has parted, so this level includes breaking its bond.", "HSE06": -0.03, "screened hybrid": 0.07, "r²SCAN+rVV10": 0.08, "rev-vdW-DF2": 0.23}, {"member": "NH₂_Te in MoTe₂", "note": "HSE06's gap is 1.57 eV.", "HSE06": -0.02, "screened hybrid": 0.08, "r²SCAN+rVV10": 0.07, "rev-vdW-DF2": 0.18}, {"member": "NH₂_Se in InSe", "note": "HSE06's gap is 2.27 eV.", "HSE06": 0.22, "screened hybrid": 0.14, "r²SCAN+rVV10": 0.06, "rev-vdW-DF2": 0.18}, {"member": "NH₂_S in HfS₂", "note": "HSE06's gap is 2.18 eV. A carrier spreads over the cell, so this is a shallow, band-like level whose depth is mostly set by the cell's size, above all in the screened hybrid. In r²SCAN+rVV10 it moves by +0.06 eV from Γ to the zone's boundary. In the screened hybrid the charge 0 is never the lowest (negative U).", "HSE06": 0.83, "screened hybrid": 0.86, "r²SCAN+rVV10": 0.6, "rev-vdW-DF2": 0.4}, {"member": "NH₂_Se in PtSe₂", "note": "HSE06's gap is 1.98 eV.", "HSE06": -0.63, "screened hybrid": -0.58, "r²SCAN+rVV10": -0.57, "rev-vdW-DF2": -0.49}, {"member": "NH₂_S in SnS₂", "note": "HSE06's gap is 2.52 eV. The defect overlaps its images, so this value depends on the cell's size. In r²SCAN+rVV10 it moves by +0.18 eV from Γ to the zone's boundary. In r²SCAN+rVV10, rev-vdW-DF2 and r²SCAN+rVV10 with spin–orbit coupling a carrier spreads over the cell, unlike in HSE06.", "HSE06": 0.79, "screened hybrid": 0.76, "r²SCAN+rVV10": 0.59, "rev-vdW-DF2": 0.37}, {"member": "NH₂_Se in SnSe₂", "note": "HSE06's gap is 1.52 eV. A carrier spreads over the cell, so this is a shallow, band-like level whose depth is mostly set by the cell's size, above all in the screened hybrid. In r²SCAN+rVV10 it moves by +0.18 eV from Γ to the zone's boundary.", "HSE06": 0.4, "screened hybrid": 0.44, "r²SCAN+rVV10": 0.23, "rev-vdW-DF2": 0.04}], "agreement": {"margin": 0.1, "all methods": {"on_each_member's_sign": {"agree": 5, "disagree": 0, "too_close_to_tell": 5}, "on_each_pair's_order": {"agree": 30, "disagree": 4, "too_close_to_tell": 11}}, "screened hybrid against HSE06": {"on_each_member's_sign": {"agree": 7, "disagree": 0, "too_close_to_tell": 3}, "on_each_pair's_order": {"agree": 38, "disagree": 0, "too_close_to_tell": 7}, "mean_difference": 0.033, "mean_absolute_difference_as_percent_of_the_mean_size": 16.0, "mean_absolute_difference_in_changes_between_members_as_percent_of_their_mean_size": 11.9}, "r²SCAN+rVV10 against HSE06": {"on_each_member's_sign": {"agree": 6, "disagree": 0, "too_close_to_tell": 4}, "on_each_pair's_order": {"agree": 36, "disagree": 0, "too_close_to_tell": 9}, "mean_difference": -0.037, "mean_absolute_difference_as_percent_of_the_mean_size": 33.4, "mean_absolute_difference_in_changes_between_members_as_percent_of_their_mean_size": 29.9}, "rev-vdW-DF2 against HSE06": {"on_each_member's_sign": {"agree": 6, "disagree": 0, "too_close_to_tell": 4}, "on_each_pair's_order": {"agree": 31, "disagree": 4, "too_close_to_tell": 10}, "mean_difference": -0.039, "mean_absolute_difference_as_percent_of_the_mean_size": 61.3, "mean_absolute_difference_in_changes_between_members_as_percent_of_their_mean_size": 57.4}}}, {"quantity": "the (0/-1) level, in eV above the middle of each method's own gap", "methods_and_checks": ["Plane-wave DFT, of single defects or pairs in free-standing monolayers, in cells of 72 to 252 sites at Γ, with no spin–orbit coupling. Each charge's lowest shape and spin was searched for, and charged cells are corrected to a lone defect. HSE06, r²SCAN+rVV10 and rev-vdW-DF2 are relaxed on their own lattices. The screened hybrid, whose exact exchange follows the sheet's screening, is a single point on HSE06's structure. X_Y is X on a site of Y, v a vacancy, ad an adatom and i an interstitial. The levels missed their lab check, by about 15% of the gap against 12 that were measured on substrates, and ordered those no better than chance. HSE06's type of doping was right in 24 of 26 cases. No formation energy was checked against a measurement."], "members": [{"member": "NH₂_S in MoS₂", "note": "HSE06's gap is 2.22 eV.", "HSE06": 1.11, "screened hybrid": 1.12, "r²SCAN+rVV10": 1.04, "rev-vdW-DF2": 0.85}, {"member": "NH₂_S in WS₂", "note": "HSE06's gap is 2.36 eV.", "HSE06": 1.04, "screened hybrid": 1.05, "r²SCAN+rVV10": 0.99, "rev-vdW-DF2": 0.8}, {"member": "NH₂_Se in WSe₂", "note": "HSE06's gap is 2.08 eV. In HSE06 at the charge 0 the group has parted, so this level includes breaking its bond. At the charge -1, r²SCAN+rVV10 has another shape or spin than HSE06, and rev-vdW-DF2 starts from that. In that shape the group has parted.", "HSE06": 1.02, "screened hybrid": 1.08, "r²SCAN+rVV10": 1.09, "rev-vdW-DF2": 0.91}, {"member": "NH₂_Se in MoSe₂", "note": "HSE06's gap is 1.98 eV.", "HSE06": 0.97, "screened hybrid": 0.99, "r²SCAN+rVV10": 0.93, "rev-vdW-DF2": 0.72}, {"member": "NH₂_Te in MoTe₂", "note": "HSE06's gap is 1.57 eV. At the charge -1 the same atoms were 0.7 eV lower as another defect, in r²SCAN+rVV10's rough search, though against the neutral state the counted one then gained most of that in the main cell.", "HSE06": 0.51, "screened hybrid": 0.64, "r²SCAN+rVV10": 0.63, "rev-vdW-DF2": 0.73}, {"member": "NH₂_Se in InSe", "note": "HSE06's gap is 2.27 eV.", "HSE06": 0.84, "screened hybrid": 0.85, "r²SCAN+rVV10": 0.71, "rev-vdW-DF2": 0.73}, {"member": "NH₂_S in HfS₂", "note": "HSE06's gap is 2.18 eV. A carrier spreads over the cell at one of the two charges, so this value depends on the cell's size. In r²SCAN+rVV10 it moves by -0.06 eV from Γ to the zone's boundary. In HSE06 at the charge -1 the group has parted, so this level includes breaking its bond. At the charge -1 the same atoms were 0.8 eV lower as another defect, in r²SCAN+rVV10's rough search, which isn't counted. In the screened hybrid the charge 0 is never the lowest (negative U).", "HSE06": 1.0, "screened hybrid": 0.83, "r²SCAN+rVV10": 0.96, "rev-vdW-DF2": 0.97}, {"member": "NH₂_Se in PtSe₂", "note": "HSE06's gap is 1.98 eV.", "HSE06": 0.63, "screened hybrid": 0.7, "r²SCAN+rVV10": 0.65, "rev-vdW-DF2": 0.57}, {"member": "NH₂_S in SnS₂", "note": "HSE06's gap is 2.52 eV. In r²SCAN+rVV10 and r²SCAN+rVV10 with spin–orbit coupling a carrier spreads over the cell, unlike in HSE06.", "HSE06": 1.2, "screened hybrid": 1.25, "r²SCAN+rVV10": 1.17}, {"member": "NH₂_Se in SnSe₂", "note": "No such level was found in or near the gap."}], "agreement": {"margin": 0.1, "all methods": {"on_each_member's_sign": {"agree": 9, "disagree": 0}, "on_each_pair's_order": {"agree": 17, "disagree": 4, "too_close_to_tell": 15}}, "screened hybrid against HSE06": {"on_each_member's_sign": {"agree": 9, "disagree": 0}, "on_each_pair's_order": {"agree": 25, "disagree": 0, "too_close_to_tell": 11}, "mean_difference": 0.0211, "mean_absolute_difference_as_percent_of_the_mean_size": 6.4, "mean_absolute_difference_in_changes_between_members_as_percent_of_their_mean_size": 32.7}, "r²SCAN+rVV10 against HSE06": {"on_each_member's_sign": {"agree": 9, "disagree": 0}, "on_each_pair's_order": {"agree": 22, "disagree": 0, "too_close_to_tell": 14}, "mean_difference": -0.0167, "mean_absolute_difference_as_percent_of_the_mean_size": 6.9, "mean_absolute_difference_in_changes_between_members_as_percent_of_their_mean_size": 33.8}, "rev-vdW-DF2 against HSE06": {"on_each_member's_sign": {"agree": 8, "disagree": 0}, "on_each_pair's_order": {"agree": 13, "disagree": 2, "too_close_to_tell": 13}, "mean_difference": -0.105, "mean_absolute_difference_as_percent_of_the_mean_size": 18.0, "mean_absolute_difference_in_changes_between_members_as_percent_of_their_mean_size": 73.3}}}]}